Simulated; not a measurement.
{"formula": "Zr4CoP", "space_group": "P4/mcc", "property": "orbital make-up of the electronic states", "method": {"name": "r²SCAN, with Löwdin's projections of the states", "program": "our DFT code", "known_error": "In our tests on 61 crystals, our DFT code and VASP agreed within 0.05 eV on a centre and 1 point on a share nine times in ten, but another choice of orbitals often changes a share by 10 to 60% of itself, and typically moves a centre by 0.1 eV, or by 0.3 for an early metal's d and 0.7 for a metal's p."}, "notes": ["Our DFT code projects the states on free atoms' orbitals, made orthogonal by Löwdin's method, and our own script averages over energy, so counts and shares are approximate.", "A shell's centre is the mean energy of the middle 80% of its filled states, over all its element's atoms, and its marks are the means around their 10% and 90% points. Its count includes its share of the bonds, so a formally empty shell has one too.", "Energies are from the Fermi level, and states are counted down to −12 eV, or −17 for Zr 4d and P 3p. A shell may have gaps between its marks, so its centre is a mean and needn't be a level. Weight in a distant band can pull a mark far out, and the centre too.", "Densities of states are of both spins, and are converged to about 5%, except beside narrow peaks and in dips. Those at the Fermi level are averaged over about 0.1 eV, so beside a steep edge they take in its tail.", "The rest of the states lies in shells that aren't named, such as most elements' outer s, or in no orbital, as between the atoms. Most metals' empty p shells aren't projected on, so their neighbours' counts and shares take in part of that weight.", "The remaining notes are on the crystal's structure and ground state.", "r²SCAN puts the magnetic metals Cr, Fe and Co too low in energy beside many of their compounds, so one that has been made can seem unstable, most of all where that element is among its competing phases."], "caution": "The crystal's structure or ground state is in some doubt; see the notes after the results.", "structure": {"cell": {"a": 6.387, "c": 5.46}, "sites": [["Zr", "8m", 0.1592, 0.3307, 0], ["Co", "2a", 0, 0, 0.25], ["P", "2c", 0.5, 0.5, 0.25]], "relaxed_in": "r²SCAN", "starting_structure": "a calculated one from the Materials Project"}, "values": {"filled_shells": {"Zr 4d": {"electrons_per_atom": 3.1, "centre_eV": -1.68, "lower_mark_eV": -4.2, "upper_mark_eV": -0.3}, "Co 3d": {"electrons_per_atom": 7.9, "centre_eV": -1.84, "lower_mark_eV": -2.7, "upper_mark_eV": -0.7}, "P 3p": {"electrons_per_atom": 3.7, "centre_eV": -4.12, "lower_mark_eV": -6.2, "upper_mark_eV": -1.7}}, "states_at_the_fermi_level_per_eV_per_atom": 0.88, "mean_states_per_eV_per_atom_in_ranges_from_the_fermi_level": {"−1.5 to 0 eV": 1.09, "−0.3 to 0 eV": 1.02, "0 to 0.3 eV": 0.74, "0 to 1.5 eV": 0.85}, "shares_at_the_fermi_level_percent": {"Zr 4d": 70, "Co 3d": 13, "P 3p": 3, "the rest": 14}, "states_at_the_fermi_level_per_eV_per_atom_of_its_element": {"Zr 4d": 0.92, "Co 3d": 0.69, "P 3p": 0.16}}, "ground_state": {"method": "r²SCAN", "program": "our DFT code", "energy_above_hull_meV_per_atom": 117, "magnetic_order": "ferrimagnetic", "kind_of_order_is_decided_in_this_method": false}, "notes_on_the_results": {"notes": ["Within 1.5 eV of the Fermi level the density of states, per eV and atom and averaged over about 0.1 eV, is highest (1.24) at −0.60 eV. It stays above half of that from −2.88 to +1.48 eV, which reaches beyond those 1.5 eV. Within 1.5 eV of the Fermi level it is lowest (0.54) at the upper end of that range.", "The remaining notes are on the crystal's structure and ground state.", "The magnetic order is undecided, since the lowest states are too close to rank with confidence. DFT often gives a metal weak moments that the real one lacks, so this one's may not be real."]}, "run_times": {"this_property": ["Our DFT code, r²SCAN single point with density of states (12 atoms, 252 k-points, 1,452-point k-mesh for the density of states, spin-polarised): 51 s on 16 vCPUs (AMD EPYC)."]}}